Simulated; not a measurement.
{"formula": "InGaN2", "space_group": "Pmc2_1", "property": "point defect", "of": {"defect": "Ga on In's site"}, "method": {"name": "DD-RSH-CAM supercell at one k-point, with the atoms held where r²SCAN left them after a search in PBEsol, and corrected for its size", "program": "VASP 6.6.1, with our DFT code for the band gap and the permittivities, and pydefect 0.10.1 for the correction", "known_error": "This sort of defect wasn't checked systematically, but donors' levels deeper than 0.1 eV were 0.4 eV from measured ones on average, and anion vacancies' 0.2 eV."}, "notes": ["Charges from +2 to −2 were calculated, in a supercell of 64 atoms whose images lie 10.4 Å apart. There, at one mean-value k-point, away from Γ, VASP relaxed 14 defect structures with PBEsol, and then, with r²SCAN, the best at each charge that the defect held. A relaxation stops, often at its first step in the second functional, once it is predicted to gain under 4 meV more in the first or 8 meV in the second, and that gain is counted. One that runs out of steps may have up to 50 meV left. The size correction (after Kumagai and Oba) uses a static permittivity of 11.2 to 12.4 by axis.", "An electron that might trap itself beside it wasn't sought. Only the nearest neighbours are listed, so longer bonds may be left out."], "values": {"host_band_gap_eV": 1.72, "stable_charges": [0], "transition_levels": []}, "structure": {"cell": {"a": 3.344, "b": 5.855, "c": 5.452}, "sites": [["In", "2a", 0, 0.1736, 0], ["Ga", "2b", 0.5, 0.3394, 0.499], ["N", "2a", 0, 0.1838, 0.6014], ["N", "2b", 0.5, 0.3573, 0.1423]], "relaxed_in": "r²SCAN", "starting_structure": "an ordered model of a disordered alloy, made by putting other elements into a structure from the Materials Project or the Crystallography Open Database and relaxing it with the learned potential PET-OMat"}, "ground_state": {"method": "r²SCAN", "program": "our DFT code", "energy_above_hull_meV_per_atom": 33, "magnetic_order": "none"}, "notes_on_the_results": {"notes": ["VASP then ran DD-RSH-CAM on one of the defect's structures and on the perfect cell, with the atoms held. Those are the states that were stable in r²SCAN or might become so, and the hybrid hasn't tested any other charge. The valence-band top is the perfect cell's highest level, moved by r²SCAN's step from its k-point to the true top, and the gap of 1.7 eV is DD-RSH-CAM's by our DFT code. DD-RSH-CAM's share of exact exchange falls from 100% at short range to 15% at long range, which is the inverse of the crystal's electronic permittivity, and is half way between at 0.3 Å.", "The defect is neutral at every Fermi level, with no level found in the gap. No positive state was found to be stable in the gap. No negative state was found to be stable in the gap.", "Counting from the valence-band top, the study from r²SCAN's energies, in HSE06's gap of 1.6 eV, has no level in the gap.", "At a charge of 0, it has 4 N at 1.96 to 2.00 Å, where In had 4 N at 2.13 to 2.17 Å.", "The remaining notes are on the crystal's structure and ground state.", "At its size, the gap in r²SCAN is typically 20 to 40% too narrow, by our tests, and can be under half the real one."]}, "run_times": {"this_property": ["Our DFT code, r²SCAN DFPT permittivity and Born charges with their ground state (8 atoms, 224 k-points, further k-points of its own for the field's response): 18 s on 16 vCPUs (AMD EPYC).", "Our DFT code, RPA@r²SCAN dielectric matrix at one q-point with its ground state (8 atoms, 4 k-points, 958 empty bands, 150 eV screening cutoff): 11 s on 16 vCPUs (AMD EPYC).", "Our DFT code, DD-RSH-CAM single point (8 atoms, 160 k-points): 33 s on 16 vCPUs (AMD EPYC).", "Our DFT code, r²SCAN single point (8 atoms, 90 k-points): 5 s on 4 vCPUs (AMD EPYC).", "Our DFT code, HSE06 single point (8 atoms, 160 k-points): 19 s on 16 vCPUs (AMD EPYC).", "Our DFT code, r²SCAN single point with band energies (8 atoms, 250 k-points, bands at 4 k-points): 8 s on 4 vCPUs (AMD EPYC).", "Our DFT code, r²SCAN DFPT Γ-point phonons, permittivity and Born charges with their ground state (8 atoms, 224 k-points, further k-points of its own for the field's response): 33 s on 16 vCPUs (AMD EPYC).", "pydefect, finite-size charge corrections, 14 runs: 2 to 4 s each on 4 vCPUs, summing to 42 s.", "Its runs, timed or not, include those on the perfect crystal, and the semilocal search for the defect's structures."]}}